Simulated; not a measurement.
{"formula": "La2Ti3O9", "space_group": "P-1", "property": "Bader charges", "method": {"name": "r²SCAN, with Bader's analysis of the density", "program": "our DFT code", "known_error": "In our tests on over 100 crystals, our DFT code's and VASP's mean charges of an element differed by 0.01 e in the median, and by about 0.3 e at most, in perchlorates, where our DFT code's match a calculation with all the electrons."}, "notes": ["Sites are numbered by element in the order of the structure's list, and are given only where an element's atoms differ by 0.05 e or more.", "A Bader charge is not an oxidation state: in a salt it's usually smaller, and in an alloy it also counts how the atoms share the space.", "Our own script averages the atoms' charges, and gives any maximum of the density on a bond between two like atoms of a non-metal or metalloid to those atoms.", "The remaining notes are on the crystal's structure and ground state.", "In a wide-gap oxide of Ti, V, Nb, Ta, Mo or W, the gap in r²SCAN is typically 0 to 15% below the measured edge of absorption, by our tests."], "caution": "The crystal's structure or ground state is in some doubt; see the notes after the results.", "values": {"mean_charges_e": {"La": 2.24, "Ti": 2.28, "O": -1.26}, "charges_of_unlike_sites_e": {"Ti1": 2.32, "Ti2": 2.23, "Ti3": 2.29, "O1": -1.18, "O2": -1.27, "O3": -1.25, "O4": -1.25, "O5": -1.32, "O6": -1.26, "O7": -1.27, "O8": -1.24, "O9": -1.27}, "mean_basin_volumes_Å3": {"La": 18.4, "Ti": 7.5, "O": 14.0}}, "structure": {"cell": {"a": 5.839, "b": 7.977, "c": 8.857, "alpha": 108.43, "beta": 107.51, "gamma": 90.93}, "sites": [["La", "2i", 0.1205, 0.1925, 0.2148], ["La", "2i", 0.1936, 0.8172, 0.4193], ["Ti", "2i", 0.2378, 0.5217, 0.0058], ["Ti", "2i", 0.3432, 0.4946, 0.6567], ["Ti", "2i", 0.4239, 0.078, 0.8504], ["O", "2i", -0.0051, 0.3297, 0.9444], ["O", "2i", 0.119, 0.0054, 0.6908], ["O", "2i", 0.1448, 0.3072, 0.4989], ["O", "2i", 0.1576, 0.5658, 0.7954], ["O", "2i", 0.2861, 0.996, 0.0019], ["O", "2i", 0.3454, 0.5406, 0.2394], ["O", "2i", 0.4218, 0.9757, 0.3115], ["O", "2i", 0.4223, 0.6769, 0.6015], ["O", "2i", 0.4448, 0.3242, 0.9322]], "relaxed_in": "r²SCAN", "starting_structure": "a calculated one from the Alexandria database"}, "ground_state": {"method": "r²SCAN", "program": "our DFT code", "energy_above_hull_meV_per_atom": 46, "magnetic_order": "none"}, "notes_on_the_results": {"notes": ["The remaining notes are on the crystal's structure and ground state.", "Another structure of this formula, one from the Materials Project in space group C2, lies 16 meV per atom below the crystal."]}, "run_times": {"this_property": ["Our DFT code, r²SCAN single point with Bader charges (28 atoms, 112 k-points): 29 s on 16 vCPUs (AMD EPYC)."]}}